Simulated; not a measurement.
{"formula": "Ba2InNbO6", "space_group": "Fm-3m", "property": "Bader charges", "method": {"name": "r²SCAN, with Bader's analysis of the density", "program": "our DFT code", "known_error": "In our tests on over 100 crystals, our DFT code's and VASP's mean charges of an element differed by 0.01 e in the median, and by about 0.3 e at most, in perchlorates, where our DFT code's match a calculation with all the electrons."}, "notes": ["A Bader charge is not an oxidation state: in a salt it's usually smaller, and in an alloy it also counts how the atoms share the space.", "Our own script averages the atoms' charges, and gives any maximum of the density on a bond between two like atoms of a non-metal or metalloid to those atoms.", "The remaining notes are on the crystal's structure and ground state.", "In a wide-gap oxide of Ti, V, Nb, Ta, Mo or W, the gap in r²SCAN is typically 0 to 15% below the measured edge of absorption, by our tests."], "structure": {"cell": {"a": 8.307}, "sites": [["Ba", "8c", 0.25, 0.25, 0.25], ["In", "4a", 0, 0, 0], ["Nb", "4b", 0.5, 0.5, 0.5], ["O", "24e", 0.2603, 0, 0]], "relaxed_in": "r²SCAN", "starting_structure": "a calculated one from the Materials Project"}, "values": {"mean_charges_e": {"Ba": 1.59, "In": 1.98, "Nb": 2.85, "O": -1.34}, "mean_basin_volumes_Å3": {"Ba": 22.1, "In": 11.1, "Nb": 8.7, "O": 13.2}}, "ground_state": {"method": "r²SCAN", "program": "our DFT code", "energy_above_hull_meV_per_atom": 0, "magnetic_order": "none"}, "run_times": {"this_property": ["Our DFT code, r²SCAN single point with Bader charges (10 atoms, 7×7×7 k-mesh): 5 s on 4 vCPUs (AMD EPYC)."]}}